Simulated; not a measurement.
{"formula": "Cu2MnTiS4", "space_group": "I-42m", "property": "magnetocrystalline anisotropy and orbital moments", "method": {"name": "r²SCAN with spin–orbit coupling, in the projected form, by second variation", "program": "dft", "known_error": "On insulators with first-row d³ or high-spin d⁵ ions in our tests, it missed the measured anisotropy by up to 0.35 meV per magnetic atom. On eight of those in the DFT code, second variation missed by up to 0.13 meV, which was half of that crystal's measured value, and gave the wrong sign for one with a tiny anisotropy. r²SCAN has no unique form for spins that can tilt. On 60 random magnets with small cells, in the DFT code but with older PAW data and coarser k-meshes, the spin–orbit part in its multicollinear form, which we trust less, differed from the projected form's by a median of 21%, and had the other sign for 6. In the projected form, second variation came within 10% of self-consistent runs for 56 of the 58 of those that had both."}, "notes": ["The anisotropy is for 0 K, and includes the dipolar energy. We haven't tested the orbital moments against measurements.", "The remaining notes are on the crystal's structure and ground state.", "r²SCAN can choose the wrong magnetic order, or give one to a crystal that really has none."], "caution": "The crystal's structure or ground state is in some doubt; see the notes after the results.", "values": {"anisotropy_constant_MJ_per_m3": 0.0081, "anisotropy_energy_meV_per_magnetic_atom": 0.0078, "easy_axis": "[110]", "hard_axis": "[1 −1 0]", "direction_is_clear_of_the_known_error": false, "orbital_moments_μB": {"spins along [110]": {"Mn": 0.004}, "spins along c": {"Mn": 0.005}}}, "structure": {"cell": {"a": 5.406, "c": 10.54}, "sites": [["Cu", "4d", 0, 0.5, 0.25], ["Mn", "2a", 0, 0, 0], ["Ti", "2b", 0, 0, 0.5], ["S", "8i", 0.2414, 0.2414, 0.3708]], "relaxed_in": "r²SCAN", "starting_structure": "a calculated one from the Alexandria database"}, "ground_state": {"method": "r²SCAN", "program": "dft", "energy_above_hull_meV_per_atom": 36, "magnetic_order": "antiferromagnetic"}, "notes_on_the_results": {"notes": ["In the calculated order, spins are opposed in all of the Mn–Mn pairs at 5.41 Å and in half at 6.51 Å. The real crystal's pattern can be another.", "Spin–orbit coupling is added to the collinear state by second variation. In r²SCAN the spin moments within atomic spheres are Mn ±4.13 μB. Without spin–orbit coupling, and on a rough k-mesh, the gap is about 1.1 eV.", "The easiest direction comes out as [110]. Spins along c cost 0.0078 meV per magnetic atom more, and along [1 −1 0], the hardest, 0.0085. The barrier between the first two is K = 0.0081 MJ/m³, to within about 0.0002 from the k-points and their smearing. K is less than semilocal functionals usually miss by in an insulator, so which direction is easier isn't settled. The order has less symmetry than the crystal, and this is for the domain whose spins are reversed by the shortest step along [1 −1 1] and kept by that along [111].", "In meV per magnetic atom, the energy along c less that along [110] is made of +0.0175 from spin–orbit coupling in second variation and −0.0097 from the dipolar fields between the atoms (without a sample's shape). Half the change in each element's spin–orbit energy is Cu +0.0178, Mn +0.0168, Ti −0.0099, S −0.0071. That splits what two elements cause together equally between them, and would add up to the first part if second order were exact.", "Orbital moments are means over a site's atoms, projected on orthogonalised (Löwdin) atomic orbitals, in second variation, and positive where parallel to the atom's spin.", "The dipolar part is summed over the spin density of the run without spin–orbit coupling. It leaves out each atom's field on itself, taking an atom to be all the points that lie nearest to it. With touching spheres as the atoms, it would be −0.0112 meV per magnetic atom, in place of −0.0097.", "In its projected form, r²SCAN sees the spin density only along the direction that is being tested, so a tilt of the spins away from that direction has no exchange field.", "The finest k-mesh has 360 points, with a smearing of 0.05 eV. The directions are compared by their free energies at that smearing. The PAW data and the cutoff, of 528 eV, are the defaults of the DFT code.", "The remaining notes are on the crystal's structure and ground state.", "Without a U, the gap in r²SCAN of a compound with moments on an open d shell can be several times too narrow."]}, "run_times": {"this_property": ["r²SCAN single point (16 atoms, 45 k-points, spin-polarised): 26 s on 4 vCPUs (Intel Xeon).", "NumPy and SciPy, dipolar sum over the spin density: 13 s on 4 vCPUs (Intel Xeon).", "r²SCAN single point with force-theorem magnetic anisotropy, continued from the converged state (16 atoms, 45 k-points, 360-point k-mesh for the non-self-consistent bands, spin-polarised): 3.6 min on 4 vCPUs (Intel Xeon).", "Together these used 17 vCPU-minutes."]}}